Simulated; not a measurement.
{"subject": "Diffusion of H along the Σ13 (510)[001] symmetric tilt boundary of Cu (fcc)", "series": ["Solutes and the host's own atoms diffusing along the Σ13 (510)[001] symmetric tilt boundary of Cu (fcc), in which the moving element changes", "Diffusion of H along grain boundaries of Cu (fcc), in which the boundary changes", "Diffusion of H along the Σ13 (510)[001] symmetric tilt boundary of metals, in which the host changes"], "method": "Plane-wave PAW r²SCAN, at a cutoff of 510 eV, with no spin–orbit coupling, zero-point energy, tunnelling or entropy. The periodic cell has 204 sites and one defect, 9.1 Å from its images. Its size is fixed, as are the atoms at its second boundary, 12.1 Å away. The perfect crystal's cell has 108 sites, and meshes that are about as dense. A learned potential proposed the defect's forms and the hops between them, some of several atoms at once, within about 4.5 Å of the boundary. An optimiser of ours then relaxed on r²SCAN's forces the forms that might be lowest, and the forms and saddles of the lowest routes, aiming at 0.03 eV/Å, on 4 k-points and with a Gaussian smearing of 0.25 eV. Those runs had no spin. Hops in which atoms pass from site to site in a ring round the cell were left out. Each relaxed hop was traced from end to end, in steps that move no atom by more than about 0.7 Å, so a short one may have no points but its ends and its top. No frequencies were calculated. Each energy is a single point on 25 k-points, with a search for lower electronic states, extrapolated from a smearing of 0.15 eV. There the program solves a few k-points and interpolates to the rest, and the search's trials take a coarser mesh. The other methods are such single points on r²SCAN's deciding structures, on 25 k-points, scaled to their own volume of Cu: PBEsol (480 eV, lengths × 0.9964) and RPBE (480 eV, lengths × 1.0269). Lengths, charges and moments are r²SCAN's. A route is a chain of hops that carries H on without end, at least partly along the named direction, and its migration barrier is its highest point over that defect's lowest form. Each activation energy counts from the lowest state in its own cell, so where the boundary binds the mover it can have a higher one than the crystal and still carry more. An activation energy adds the cost of forming that defect from the lowest state of H in the same cell, with the host's atoms taken from or given to the perfect crystal. H was made to travel only as an interstitial.", "known_errors": "In random cases without a gap, a second search, twice as hard and on another potential, changed the easiest direction's value by 0.03 eV on average (2% of the mean value), and by over 0.1 eV in 4 of 32, and the other direction's by 0.02 eV on average (1% of the mean value), and by over 0.1 eV in 3 of 32. In tests, mostly of metals' grain boundaries, a new search in a cell of about twice the area changed the easiest direction's value by 0.15 eV on average (8% of the mean value), and by over 0.1 eV in 7 of 12, and the other direction's by 0.13 eV on average (6% of the mean value), and by over 0.1 eV in 3 of 11. One ordered boundary or interface at 0 K isn't a real one, which is more disordered and has many routes.", "lab_check": "This sort missed its lab check, of activation energies in metals. Differences between guests in one metal were off by 0.41 eV, or 148% of their measured size. Differences between metals' self-diffusion were off by 0.50 eV, or 54% of their measured size. Most guests' measurements are of the triple product, which includes segregation, and were compared with the route's top over the guest in the perfect crystal. The median of three of our higher-energy boundaries stood for a polycrystal. Each was taken in its easiest direction, though a real polycrystal needs the harder ones too.", "clean_boundary": {"method": "r²SCAN", "crystal": "fcc", "sigma": 13, "disorientation_deg": 22.62, "energy_J_m2": 0.942, "excess_volume_A": 0.22, "work_of_separation_J_m2": 2.78, "roomiest_hole_radius_A": 2.04, "roomiest_hole_radius_in_the_bulk_A": 1.79, "repeat_in_coincidence_cells": 1, "found_by": "A search of 1,031 trials on interatomic potentials, ranked by the learned PET-MAD, varied the grains' slide, the boundary's number of atoms and its repeat, at the crystal's composition. r²SCAN relaxed the lowest candidates, and this is the lowest of those that ended soundly, or the simplest that ties with it. Another form lies within 3% of its energy."}, "in_the_perfect_crystal": [{"defect": "H on a site", "searched": {"PET-MAD": {"starts": 5, "forms": 1}, "r²SCAN": {"forms": 1}}, "forms": [{"form": "A", "H": {"neighbours_A": {"Cu": [1.69, 1.69, 1.69]}, "next_atom_beyond_those_A": 2.79, "Voronoi_volume_A3": 10.0, "from_the_nearest_Cu_site_A": 1.2, "Bader_charge_e": -0.24}, "over_the_lowest_form_eV": {"r²SCAN": 0.0}}], "lowest_form_over_the_lowest_state_of_H_here_eV": {"r²SCAN": 0.96, "PBEsol": 1.08, "RPBE": 0.84}}, {"defect": "H as an interstitial", "searched": {"PET-MAD": {"starts": 23, "forms": 2, "paths": 8}, "r²SCAN": {"forms": 2, "paths": 1}}, "forms": [{"form": "A", "H": {"neighbours_A": {"Cu": [1.83, 1.83, 1.83, 1.83, 1.83, 1.83]}, "next_atom_beyond_those_A": 3.11, "Voronoi_volume_A3": 6.1, "Bader_charge_e": -0.28}, "over_the_lowest_form_eV": {"r²SCAN": 0.0}}, {"form": "B", "H": {"neighbours_A": {"Cu": [1.64, 1.64, 1.64, 1.64]}, "next_atom_beyond_those_A": 2.98, "Voronoi_volume_A3": 7.0, "Bader_charge_e": -0.3}, "over_the_lowest_form_eV": {"r²SCAN": 0.21}}], "lowest_form_over_the_lowest_state_of_H_here_eV": {"r²SCAN": 0.0, "PBEsol": 0.0, "RPBE": 0.0}, "main_hops": [{"hop": 1, "between_forms": ["A", "B"], "atoms_that_move_A": [["H", 1.54]], "H_at_the_top": {"neighbours_A": {"Cu": [1.59, 1.59, 1.59]}, "next_atom_beyond_those_A": 2.13, "Voronoi_volume_A3": 6.9, "Bader_charge_e": -0.27}, "top_over_its_two_ends_eV": {"r²SCAN": [0.36, 0.15]}, "top_over_the_lowest_form_eV": {"r²SCAN": 0.36}}], "lowest_route_in_any_direction": {"hops_in_a_repeat": 2, "repeat_A": 2.53, "highest_hop": 1, "migration_barrier_eV": {"r²SCAN": 0.36, "PBEsol": 0.4, "RPBE": 0.31}}}], "at_the_boundary": [{"defect": "H on a site", "searched": {"PET-MAD": {"starts": 31, "forms": 18}, "r²SCAN": {"forms": 4}}, "forms": [{"form": "A", "H": {"height_A": 0.0, "neighbours_A": {"Cu": [1.73, 1.73, 1.8, 1.8]}, "next_atom_beyond_those_A": 2.89, "Voronoi_volume_A3": 9.2, "from_the_nearest_Cu_site_A": 1.26, "Bader_charge_e": -0.25}, "over_the_lowest_form_eV": {"r²SCAN": 0.0}}], "lowest_form_over_the_lowest_state_of_H_here_eV": {"r²SCAN": 0.29, "PBEsol": 0.33, "RPBE": 0.24}}, {"defect": "H as an interstitial", "searched": {"PET-MAD": {"starts": 86, "forms": 32, "paths": 254}, "r²SCAN": {"forms": 13, "paths": 11, "further_tops_looked_at": 18}}, "forms": [{"form": "A", "H": {"height_A": 0.0, "neighbours_A": {"Cu": [1.77, 1.78, 1.88, 1.9, 2.1]}, "next_atom_beyond_those_A": 2.44, "Voronoi_volume_A3": 7.3, "Bader_charge_e": -0.29}, "over_the_lowest_form_eV": {"r²SCAN": 0.0}}, {"form": "B", "H": {"height_A": 0.48, "neighbours_A": {"Cu": [1.78, 1.85, 1.86, 1.9, 1.99, 2.36]}, "next_atom_beyond_those_A": 2.81, "Voronoi_volume_A3": 7.5, "Bader_charge_e": -0.28}, "over_the_lowest_form_eV": {"r²SCAN": 0.03}}, {"form": "C", "H": {"height_A": 0.04, "neighbours_A": {"Cu": [1.83, 1.83, 1.88, 1.89, 1.92, 2.0]}, "next_atom_beyond_those_A": 3.15, "Voronoi_volume_A3": 6.9, "Bader_charge_e": -0.29}, "over_the_lowest_form_eV": {"r²SCAN": 0.06}}, {"form": "D", "H": {"height_A": 1.33, "neighbours_A": {"Cu": [1.71, 1.75, 1.79, 1.8]}, "next_atom_beyond_those_A": 2.65, "Voronoi_volume_A3": 8.2, "Bader_charge_e": -0.28}, "over_the_lowest_form_eV": {"r²SCAN": 0.1}}, {"form": "E", "H": {"height_A": 0.0, "neighbours_A": {"Cu": [1.72, 1.73, 1.73, 2.03, 2.05]}, "next_atom_beyond_those_A": 2.5, "Voronoi_volume_A3": 7.7, "Bader_charge_e": -0.24}, "over_the_lowest_form_eV": {"r²SCAN": 0.21}}, {"form": "F", "H": {"height_A": 1.75, "neighbours_A": {"Cu": [1.81, 1.81, 1.82, 1.82, 1.83, 1.95]}, "next_atom_beyond_those_A": 2.97, "Voronoi_volume_A3": 6.2, "Bader_charge_e": -0.27}, "over_the_lowest_form_eV": {"r²SCAN": 0.31}}, {"form": "G", "H": {"height_A": 1.54, "neighbours_A": {"Cu": [1.68, 1.71, 1.81, 1.81, 1.81, 2.03]}, "next_atom_beyond_those_A": 3.02, "Voronoi_volume_A3": 5.9, "Bader_charge_e": -0.27}, "over_the_lowest_form_eV": {"r²SCAN": 0.44}}, {"form": "H", "H": {"height_A": 2.74, "neighbours_A": {"Cu": [1.66, 1.67, 1.67, 1.67]}, "next_atom_beyond_those_A": 2.7, "Voronoi_volume_A3": 7.1, "Bader_charge_e": -0.29}, "over_the_lowest_form_eV": {"r²SCAN": 0.44}}, {"form": "I", "H": {"height_A": 2.41, "neighbours_A": {"Cu": [1.65, 1.66, 1.66, 1.66]}, "next_atom_beyond_those_A": 2.61, "Voronoi_volume_A3": 7.0, "Bader_charge_e": -0.29}, "over_the_lowest_form_eV": {"r²SCAN": 0.5}}], "lowest_form_over_the_lowest_state_of_H_here_eV": {"r²SCAN": 0.0, "PBEsol": 0.0, "RPBE": 0.0}, "main_hops": [{"hop": 1, "between_forms": ["B", "D"], "atoms_that_move_A": [["H", 1.53]], "H_at_the_top": {"height_A": 1.06, "neighbours_A": {"Cu": [1.69, 1.69, 1.72]}, "next_atom_beyond_those_A": 2.24, "Voronoi_volume_A3": 8.4, "Bader_charge_e": -0.27}, "top_over_its_two_ends_eV": {"r²SCAN": [0.12, 0.04]}, "top_over_the_lowest_form_eV": {"r²SCAN": 0.14}}, {"hop": 2, "between_forms": ["D", "D"], "atoms_that_move_A": [["H", 1.27]], "H_at_the_top": {"height_A": 1.22, "neighbours_A": {"Cu": [1.72, 1.72, 1.73]}, "next_atom_beyond_those_A": 2.19, "Voronoi_volume_A3": 8.4, "Bader_charge_e": -0.27}, "top_over_its_two_ends_eV": {"r²SCAN": [0.05, 0.05]}, "top_over_the_lowest_form_eV": {"r²SCAN": 0.15}}, {"hop": 3, "between_forms": ["G", "E"], "atoms_that_move_A": [["H", 2.09]], "H_at_the_top": {"height_A": 1.53, "neighbours_A": {"Cu": [1.64, 1.64, 1.75, 1.84]}, "next_atom_beyond_those_A": 2.2, "Voronoi_volume_A3": 7.2, "Bader_charge_e": -0.26}, "top_over_its_two_ends_eV": {"r²SCAN": [0.12, 0.35]}, "top_over_the_lowest_form_eV": {"r²SCAN": 0.56}}, {"hop": 4, "between_forms": ["H", "F"], "atoms_that_move_A": [["H", 1.5]], "H_at_the_top": {"height_A": 2.35, "neighbours_A": {"Cu": [1.62, 1.63, 1.64]}, "next_atom_beyond_those_A": 2.17, "Voronoi_volume_A3": 7.1, "Bader_charge_e": -0.26}, "top_over_its_two_ends_eV": {"r²SCAN": [0.13, 0.25]}, "top_over_the_lowest_form_eV": {"r²SCAN": 0.57}}, {"hop": 5, "between_forms": ["G", "I"], "atoms_that_move_A": [["H", 1.51]], "H_at_the_top": {"height_A": 1.95, "neighbours_A": {"Cu": [1.63, 1.63, 1.66]}, "next_atom_beyond_those_A": 2.0, "Voronoi_volume_A3": 6.8, "Bader_charge_e": -0.26}, "top_over_its_two_ends_eV": {"r²SCAN": [0.18, 0.11]}, "top_over_the_lowest_form_eV": {"r²SCAN": 0.62}}, {"hop": 6, "between_forms": ["F", "I"], "atoms_that_move_A": [["H", 1.56]], "H_at_the_top": {"height_A": 2.04, "neighbours_A": {"Cu": [1.62, 1.63, 1.64]}, "next_atom_beyond_those_A": 2.14, "Voronoi_volume_A3": 7.0, "Bader_charge_e": -0.26}, "top_over_its_two_ends_eV": {"r²SCAN": [0.31, 0.12]}, "top_over_the_lowest_form_eV": {"r²SCAN": 0.62}}], "lowest_route_along_[001]": {"hops_in_a_repeat": 3, "repeat_A": {"[001]": 3.58, "[1-50]": 0.0}, "highest_hop": 2, "migration_barrier_eV": {"r²SCAN": 0.15, "PBEsol": 0.17, "RPBE": 0.14}}, "lowest_route_along_[1-50]": {"hops_in_a_repeat": 9, "repeat_A": {"[001]": 3.57, "[1-50]": 9.12}, "highest_hop": 6, "migration_barrier_eV": {"r²SCAN": 0.62, "PBEsol": 0.63, "RPBE": 0.53}}}], "result": {"in the perfect crystal": {"carried_in_r²SCAN_by": "H as an interstitial", "activation_energy_eV": {"r²SCAN": 0.36, "PBEsol": 0.4, "RPBE": 0.31}}, "along [001]": {"carried_in_r²SCAN_by": "H as an interstitial", "activation_energy_eV": {"r²SCAN": 0.15, "PBEsol": 0.17, "RPBE": 0.14}}, "along [1-50]": {"carried_in_r²SCAN_by": "H as an interstitial", "activation_energy_eV": {"r²SCAN": 0.62, "PBEsol": 0.63, "RPBE": 0.53}}, "segregation_energy_eV_negative_if_bound": {"r²SCAN": -0.29, "PBEsol": -0.28, "RPBE": -0.23}, "easiest_top_over_the_lowest_state_in_the_perfect_crystal_eV": {"r²SCAN": -0.14, "PBEsol": -0.1, "RPBE": -0.09}, "easiest_direction_less_the_perfect_crystal_eV": {"r²SCAN": -0.21, "PBEsol": -0.23, "RPBE": -0.17}, "agreement": "The methods agree on the sign. In r²SCAN, PBEsol and RPBE the activation energy is lower along the boundary. They span 0.06 eV, or 26% of the largest.", "with_the_segregation_energy_counted": {"about": "That difference plus the segregation energy is the change in the activation energy of the flux of H, while it's dilute and in equilibrium with the perfect crystal. A strongly bound one soon fills its sites, and then gains less.", "easiest_direction_less_the_perfect_crystal_eV": {"r²SCAN": -0.5, "PBEsol": -0.5, "RPBE": -0.4}, "agreement": "The methods agree on the sign. In r²SCAN, PBEsol and RPBE that flux has a lower activation energy along the boundary. They span 0.10 eV, or 20% of the largest."}, "log10_rates": {"about": "The common logarithm of (kT/h) exp(−E/kT), per second, with that activation energy as E. The prefactor is assumed, and entropies and correlation are left out, so it may be off by a few powers of ten.", "at_100_C": {"easiest direction": {"r²SCAN": 10.9, "PBEsol": 10.6, "RPBE": 11.0, "spread": 0.4}, "perfect crystal": {"r²SCAN": 8.0, "PBEsol": 7.5, "RPBE": 8.7, "spread": 1.2}}, "at_400_C": {"easiest direction": {"r²SCAN": 12.0, "PBEsol": 11.9, "RPBE": 12.1, "spread": 0.2}, "perfect crystal": {"r²SCAN": 10.5, "PBEsol": 10.2, "RPBE": 10.8, "spread": 0.6}}}}, "structures": {"of": "H as an interstitial, at the boundary, relaxed in r²SCAN", "cell_A": [[10.727, 0.0, 0.0], [0.0, 9.1162, 0.0], [0.0, 0.0, 24.288]], "boundary_at_z_A": 12.14, "symbols": "Cu Cu Cu Cu Cu Cu Cu Cu Cu Cu Cu Cu Cu Cu Cu Cu Cu Cu Cu Cu Cu Cu Cu Cu Cu Cu Cu Cu Cu Cu Cu Cu Cu Cu Cu Cu Cu Cu Cu Cu Cu Cu Cu Cu Cu Cu Cu Cu Cu Cu Cu Cu Cu Cu Cu Cu Cu Cu Cu Cu Cu Cu Cu Cu Cu Cu Cu Cu Cu Cu Cu Cu Cu Cu Cu Cu Cu Cu Cu Cu Cu Cu Cu Cu Cu Cu Cu Cu Cu Cu Cu Cu Cu Cu Cu Cu Cu Cu Cu Cu Cu Cu Cu Cu Cu Cu Cu Cu Cu Cu Cu Cu Cu Cu Cu Cu Cu Cu Cu Cu Cu Cu Cu Cu Cu Cu Cu Cu Cu Cu Cu Cu Cu Cu Cu Cu Cu Cu Cu Cu Cu Cu Cu Cu Cu Cu Cu Cu Cu Cu Cu Cu Cu Cu Cu Cu Cu Cu Cu Cu Cu Cu Cu Cu Cu Cu Cu Cu Cu Cu Cu Cu Cu Cu Cu Cu Cu Cu Cu Cu Cu Cu Cu Cu Cu Cu Cu Cu Cu Cu Cu Cu Cu Cu Cu Cu Cu Cu Cu Cu Cu Cu Cu Cu H", "lowest_form_A": [[2.68, 0.61, 0.0], [0.89, 7.96, 0.0], [2.68, 6.13, 0.0], [0.89, 4.29, 0.0], [2.68, 2.72, 1.16], [0.89, 0.92, 1.52], [2.68, 8.12, 1.77], [0.89, 6.4, 1.9], [0.89, 6.4, 22.39], [2.68, 8.12, 22.52], [0.89, 0.92, 22.77], [2.68, 2.72, 23.13], [6.26, 0.61, 0.0], [4.47, 7.96, 0.0], [6.26, 6.13, 0.0], [4.47, 4.29, 0.0], [6.26, 2.72, 1.16], [4.47, 0.92, 1.52], [6.26, 8.12, 1.77], [4.47, 6.4, 1.9], [4.47, 6.4, 22.39], [6.26, 8.12, 22.52], [4.47, 0.92, 22.77], [6.26, 2.72, 23.13], [9.83, 0.61, 0.0], [8.04, 7.96, 0.0], [9.83, 6.13, 0.0], [8.04, 4.29, 0.0], [9.83, 2.72, 1.16], [8.04, 0.92, 1.52], [9.83, 8.12, 1.77], [8.04, 6.4, 1.9], [8.04, 6.4, 22.39], [9.83, 8.12, 22.52], [8.04, 0.92, 22.77], [9.83, 2.72, 23.13], [2.68, 4.81, 2.24], [0.9, 3.08, 2.74], [2.68, 1.21, 3.15], [0.9, 8.51, 3.49], [2.68, 6.79, 3.81], [0.9, 5.12, 4.11], [2.68, 3.38, 4.45], [0.9, 1.58, 4.83], [2.69, 8.91, 5.21], [0.9, 7.16, 5.59], [2.69, 5.42, 5.92], [0.9, 3.69, 6.22], [2.69, 1.95, 6.55], [0.9, 0.19, 6.93], [2.69, 7.53, 7.31], [0.9, 5.74, 7.68], [2.69, 3.99, 8.02], [0.9, 2.31, 8.32], [2.69, 0.6, 8.65], [0.9, 7.89, 8.99], [2.7, 6.04, 9.37], [0.9, 4.3, 9.83], [2.69, 2.71, 10.23], [0.9, 0.99, 10.37], [2.69, 8.2, 10.63], [0.9, 6.39, 10.97], [0.9, 8.51, 12.15], [2.69, 1.15, 12.15], [0.9, 2.97, 12.15], [2.77, 4.8, 12.17], [0.9, 6.4, 13.32], [2.69, 8.2, 13.67], [0.9, 0.99, 13.92], [2.69, 2.71, 14.06], [0.9, 4.3, 14.46], [2.7, 6.04, 14.91], [0.9, 7.9, 15.3], [2.69, 0.6, 15.64], [0.9, 2.32, 15.97], [2.7, 3.99, 16.27], [0.9, 5.74, 16.6], [2.69, 7.53, 16.98], [0.9, 0.2, 17.36], [2.69, 1.95, 17.74], [0.9, 3.69, 18.07], [2.69, 5.42, 18.37], [0.9, 7.16, 18.7], [2.69, 8.91, 19.08], [0.9, 1.58, 19.47], [2.68, 3.38, 19.84], [0.9, 5.12, 20.18], [2.68, 6.78, 20.48], [0.9, 8.51, 20.8], [2.68, 1.21, 21.14], [0.89, 3.08, 21.54], [2.68, 4.81, 22.05], [6.26, 4.81, 2.24], [4.47, 3.08, 2.74], [6.26, 1.21, 3.15], [4.47, 8.51, 3.48], [6.26, 6.79, 3.81], [4.47, 5.12, 4.11], [6.26, 3.38, 4.44], [4.47, 1.59, 4.82], [6.26, 8.91, 5.21], [4.47, 7.16, 5.59], [6.26, 5.42, 5.92], [4.48, 3.69, 6.22], [6.26, 1.95, 6.55], [4.48, 0.2, 6.93], [6.26, 7.53, 7.31], [4.48, 5.73, 7.68], [6.26, 4.0, 8.03], [4.48, 2.32, 8.33], [6.26, 0.6, 8.65], [4.48, 7.9, 8.99], [6.26, 6.03, 9.4], [4.47, 4.3, 9.9], [6.26, 2.71, 10.24], [4.48, 0.99, 10.37], [6.26, 8.19, 10.63], [4.47, 6.4, 10.99], [4.48, 8.51, 12.15], [6.27, 1.15, 12.15], [4.49, 2.97, 12.14], [6.26, 4.82, 12.13], [4.49, 6.4, 13.31], [6.27, 8.2, 13.67], [4.48, 0.98, 13.92], [6.27, 2.71, 14.05], [4.48, 4.3, 14.39], [6.27, 6.04, 14.9], [4.48, 7.9, 15.31], [6.26, 0.6, 15.64], [4.48, 2.33, 15.96], [6.26, 3.99, 16.26], [4.48, 5.73, 16.6], [6.26, 7.53, 16.98], [4.48, 0.2, 17.36], [6.26, 1.95, 17.74], [4.48, 3.69, 18.07], [6.26, 5.42, 18.37], [4.47, 7.16, 18.7], [6.26, 8.91, 19.08], [4.47, 1.59, 19.47], [6.26, 3.38, 19.84], [4.47, 5.12, 20.18], [6.26, 6.78, 20.48], [4.47, 8.51, 20.8], [6.26, 1.21, 21.14], [4.47, 3.08, 21.54], [6.26, 4.81, 22.05], [9.83, 4.81, 2.24], [8.05, 3.08, 2.74], [9.83, 1.21, 3.15], [8.05, 8.51, 3.48], [9.83, 6.79, 3.81], [8.05, 5.12, 4.11], [9.83, 3.38, 4.45], [8.05, 1.59, 4.82], [9.84, 8.91, 5.21], [8.05, 7.16, 5.59], [9.83, 5.42, 5.92], [8.05, 3.69, 6.22], [9.84, 1.95, 6.55], [8.05, 0.2, 6.93], [9.83, 7.53, 7.31], [8.04, 5.73, 7.69], [9.83, 3.99, 8.02], [8.05, 2.32, 8.33], [9.84, 0.59, 8.65], [8.05, 7.9, 8.99], [9.83, 6.04, 9.38], [8.05, 4.3, 9.9], [9.84, 2.71, 10.23], [8.05, 0.98, 10.37], [9.84, 8.2, 10.63], [8.05, 6.4, 10.99], [8.06, 8.51, 12.15], [9.84, 1.16, 12.15], [8.04, 2.97, 12.14], [9.76, 4.8, 12.14], [8.05, 6.4, 13.3], [9.84, 8.2, 13.67], [8.05, 0.98, 13.92], [9.84, 2.71, 14.06], [8.06, 4.3, 14.38], [9.83, 6.04, 14.91], [8.05, 7.9, 15.31], [9.84, 0.6, 15.64], [8.05, 2.33, 15.96], [9.83, 3.99, 16.27], [8.04, 5.73, 16.61], [9.84, 7.53, 16.98], [8.05, 0.2, 17.36], [9.84, 1.95, 17.74], [8.05, 3.69, 18.07], [9.84, 5.42, 18.37], [8.05, 7.16, 18.7], [9.84, 8.91, 19.08], [8.05, 1.59, 19.47], [9.84, 3.38, 19.84], [8.05, 5.12, 20.18], [9.84, 6.78, 20.48], [8.05, 8.52, 20.8], [9.83, 1.21, 21.14], [8.05, 3.08, 21.54], [9.83, 4.81, 22.05], [0.92, 5.07, 12.14]], "top_of_the_easiest_route_A": [[2.68, 0.61, 0.0], [0.89, 7.96, 0.0], [2.68, 6.13, 0.0], [0.89, 4.29, 0.0], [2.68, 2.72, 1.16], [0.89, 0.92, 1.52], [2.68, 8.12, 1.77], [0.89, 6.4, 1.9], [0.89, 6.4, 22.39], [2.68, 8.12, 22.52], [0.89, 0.92, 22.77], [2.68, 2.72, 23.13], [6.26, 0.61, 0.0], [4.47, 7.96, 0.0], [6.26, 6.13, 0.0], [4.47, 4.29, 0.0], [6.26, 2.72, 1.16], [4.47, 0.92, 1.52], [6.26, 8.12, 1.77], [4.47, 6.4, 1.9], [4.47, 6.4, 22.39], [6.26, 8.12, 22.52], [4.47, 0.92, 22.77], [6.26, 2.72, 23.13], [9.83, 0.61, 0.0], [8.04, 7.96, 0.0], [9.83, 6.13, 0.0], [8.04, 4.29, 0.0], [9.83, 2.72, 1.16], [8.04, 0.92, 1.52], [9.83, 8.12, 1.77], [8.04, 6.4, 1.9], [8.04, 6.4, 22.39], [9.83, 8.12, 22.52], [8.04, 0.92, 22.77], [9.83, 2.72, 23.13], [2.68, 4.81, 2.24], [0.9, 3.08, 2.74], [2.68, 1.21, 3.15], [0.9, 8.52, 3.48], [2.68, 6.79, 3.81], [0.9, 5.12, 4.11], [2.68, 3.38, 4.45], [0.9, 1.59, 4.82], [2.69, 8.92, 5.21], [0.9, 7.16, 5.59], [2.69, 5.42, 5.92], [0.9, 3.69, 6.22], [2.69, 1.96, 6.55], [0.9, 0.2, 6.92], [2.69, 7.52, 7.32], [0.9, 5.73, 7.69], [2.69, 4.0, 8.03], [0.9, 2.33, 8.33], [2.69, 0.6, 8.65], [0.9, 7.91, 8.98], [2.69, 6.04, 9.4], [0.89, 4.3, 9.9], [2.69, 2.71, 10.22], [0.9, 0.98, 10.37], [2.69, 8.19, 10.62], [0.85, 6.41, 10.96], [0.91, 8.5, 12.15], [2.69, 1.16, 12.14], [0.9, 2.98, 12.15], [2.68, 4.8, 11.8], [0.95, 6.36, 13.29], [2.69, 8.25, 13.68], [0.89, 0.98, 13.92], [2.68, 2.67, 14.08], [0.89, 4.28, 14.43], [2.68, 6.06, 14.97], [0.9, 7.89, 15.3], [2.69, 0.59, 15.66], [0.9, 2.31, 15.97], [2.68, 3.98, 16.28], [0.89, 5.73, 16.61], [2.69, 7.53, 16.99], [0.89, 0.19, 17.37], [2.69, 1.94, 17.75], [0.89, 3.68, 18.08], [2.68, 5.42, 18.37], [0.89, 7.16, 18.7], [2.68, 8.91, 19.08], [0.89, 1.58, 19.47], [2.68, 3.38, 19.84], [0.89, 5.12, 20.18], [2.68, 6.78, 20.48], [0.89, 8.51, 20.8], [2.68, 1.21, 21.14], [0.89, 3.08, 21.54], [2.68, 4.81, 22.05], [6.26, 4.81, 2.24], [4.47, 3.08, 2.74], [6.26, 1.21, 3.15], [4.47, 8.52, 3.49], [6.26, 6.79, 3.81], [4.47, 5.12, 4.11], [6.26, 3.38, 4.45], [4.47, 1.59, 4.82], [6.26, 8.92, 5.21], [4.47, 7.16, 5.59], [6.26, 5.42, 5.92], [4.47, 3.69, 6.22], [6.26, 1.96, 6.55], [4.47, 0.2, 6.92], [6.27, 7.53, 7.31], [4.48, 5.73, 7.69], [6.27, 4.0, 8.03], [4.48, 2.33, 8.33], [6.27, 0.6, 8.65], [4.48, 7.91, 8.98], [6.29, 6.04, 9.38], [4.49, 4.3, 9.89], [6.27, 2.71, 10.24], [4.48, 0.99, 10.37], [6.28, 8.21, 10.62], [4.53, 6.42, 10.96], [4.48, 8.51, 12.14], [6.27, 1.15, 12.15], [4.48, 2.97, 12.14], [6.28, 4.81, 12.12], [4.45, 6.38, 13.29], [6.26, 8.18, 13.66], [4.49, 0.99, 13.92], [6.26, 2.72, 14.04], [4.47, 4.29, 14.42], [6.26, 6.03, 14.89], [4.48, 7.9, 15.31], [6.27, 0.59, 15.63], [4.48, 2.32, 15.96], [6.26, 3.99, 16.26], [4.49, 5.73, 16.62], [6.27, 7.52, 16.97], [4.48, 0.2, 17.37], [6.26, 1.95, 17.74], [4.48, 3.68, 18.08], [6.27, 5.42, 18.37], [4.48, 7.16, 18.7], [6.26, 8.91, 19.08], [4.47, 1.58, 19.47], [6.26, 3.38, 19.84], [4.47, 5.12, 20.18], [6.26, 6.78, 20.48], [4.47, 8.51, 20.81], [6.26, 1.21, 21.14], [4.47, 3.08, 21.54], [6.26, 4.81, 22.05], [9.83, 4.81, 2.24], [8.05, 3.08, 2.74], [9.84, 1.21, 3.15], [8.05, 8.52, 3.48], [9.84, 6.79, 3.81], [8.05, 5.12, 4.11], [9.84, 3.38, 4.44], [8.05, 1.59, 4.82], [9.84, 8.92, 5.21], [8.05, 7.16, 5.58], [9.84, 5.42, 5.92], [8.05, 3.69, 6.22], [9.84, 1.96, 6.54], [8.05, 0.2, 6.92], [9.84, 7.53, 7.3], [8.05, 5.73, 7.67], [9.84, 3.99, 8.03], [8.05, 2.32, 8.33], [9.84, 0.6, 8.65], [8.06, 7.9, 8.98], [9.82, 6.04, 9.37], [8.06, 4.3, 9.9], [9.84, 2.71, 10.24], [8.06, 0.99, 10.38], [9.84, 8.21, 10.62], [8.06, 6.4, 10.98], [8.06, 8.5, 12.15], [9.84, 1.14, 12.15], [8.06, 2.98, 12.14], [9.85, 4.82, 12.18], [8.04, 6.39, 13.3], [9.85, 8.18, 13.66], [8.05, 0.98, 13.92], [9.84, 2.71, 14.05], [8.06, 4.3, 14.39], [9.86, 6.02, 14.88], [8.05, 7.89, 15.29], [9.84, 0.59, 15.63], [8.05, 2.32, 15.95], [9.83, 3.99, 16.27], [8.06, 5.73, 16.59], [9.83, 7.52, 16.97], [8.05, 0.19, 17.36], [9.83, 1.95, 17.74], [8.05, 3.69, 18.07], [9.83, 5.42, 18.37], [8.05, 7.16, 18.7], [9.83, 8.91, 19.08], [8.05, 1.58, 19.47], [9.83, 3.38, 19.84], [8.05, 5.12, 20.18], [9.83, 6.78, 20.48], [8.05, 8.51, 20.8], [9.83, 1.21, 21.14], [8.04, 3.08, 21.55], [9.83, 4.81, 22.05], [2.97, 5.51, 13.36]]}, "run_times": ["search for forms and paths on the learned potential PET-MAD, 17 runs (108 to 205 atoms): 1 to 604 s each on 8 vCPUs (AMD EPYC, AMD EPYC 9755, Intel Xeon).", "search for forms and paths on the learned potential PET-MAD, 2 runs (204 to 205 atoms): 25 to 4,780 s each on 16 vCPUs (AMD EPYC 9755).", "force constants on the learned potential PET-MAD, from which DFT's optimiser starts, 15 runs (204 to 205 atoms): 68 to 368 s each on 8 vCPUs (AMD EPYC 9755).", "r²SCAN relaxations of forms, paths and saddles in the DFT code, 19 runs (204 to 205 atoms): 10 to 136 s each on one H100.", "r²SCAN single point, with a search for lower electronic states, in the DFT code, 17 runs (108 to 205 atoms): 42 to 64 s each on one H100.", "PBEsol stresses of the perfect crystal, for its lattice, in the DFT code (1 atoms): 4 s on 16 vCPUs (AMD EPYC).", "PBEsol single point, with a search for lower electronic states, in the DFT code, 10 runs (108 to 205 atoms): 22 to 45 s each on one H100.", "RPBE stresses of the perfect crystal, for its lattice, in the DFT code (1 atoms): 5 s on 16 vCPUs (AMD EPYC).", "RPBE single point, with a search for lower electronic states, in the DFT code, 10 runs (108 to 205 atoms): 26 to 54 s each on one H100.", "r²SCAN single point, with a search for lower electronic states, in the DFT code (204 atoms): 663 s on 32 vCPUs (AMD EPYC).", "r²SCAN relaxations of forms, paths and saddles in the DFT code, 4 runs (108 to 109 atoms): 180 to 434 s each on 8 vCPUs (AMD EPYC, AMD EPYC 9755).", "r²SCAN single point, with a search for lower electronic states, in the DFT code, 4 runs (108 to 109 atoms): 494 to 592 s each on 16 vCPUs (AMD EPYC).", "PBEsol single point, with a search for lower electronic states, in the DFT code, 2 runs (109 atoms): 425 to 431 s each on 16 vCPUs (AMD EPYC 9755).", "RPBE single point, with a search for lower electronic states, in the DFT code, 2 runs (109 atoms): 459 to 917 s each on 16 vCPUs (Intel Xeon 6975P-C, Intel Xeon Platinum 8375C)."]}